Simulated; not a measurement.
{"formula": "CuAlAsO", "space_group": "P4/nmm", "property": "magnetic ground state among collinear orders", "method": {"name": "r²SCAN", "program": "dft", "known_error": "On metals with no moment on V to Ni or in an f shell in our tests, it told rightly whether a magnet has a net moment or is an antiferromagnet in 4 of 7, gave moments to 7 of 18 that have no magnetic order, and made weak magnets' moments several times too large. Its competing phases and elements may have used any of our builds. Put on one zero, their energies agreed within 0.13 meV per atom in nine of ten, but about one magnetic run in fifty ended in another state."}, "structure": {"origin_choice": 2, "cell": {"a": 3.447, "c": 9.11}, "sites": [["Cu", "2a", 0.75, 0.25, 0], ["Al", "2c", 0.25, 0.25, 0.4102], ["As", "2c", 0.25, 0.25, 0.8041], ["O", "2b", 0.75, 0.25, 0.5]], "relaxed_in": "r²SCAN", "starting_structure": "a calculated one from the Open Quantum Materials Database"}, "values": {"magnetic_order": "none", "kind_of_order_is_decided_in_this_method": true, "net_moment_μB_per_formula_unit": 0.0}, "ground_state": {"method": "r²SCAN", "program": "dft", "energy_above_hull_meV_per_atom": 416}, "notes_on_the_results": {"notes": ["No moments survive from a start with parallel spins."]}}